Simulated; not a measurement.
{"formula": "RhGa", "space_group": "Pm-3m", "property": "relaxed structure and ground state", "method": {"name": "r²SCAN+rVV10", "program": "dft", "in_general": "The crystal is relaxed with density functional theory in a plane-wave PAW code, using r²SCAN+rVV10, with spin. That is r²SCAN, a meta-GGA functional, with the nonlocal rVV10 term for dispersion forces. DFT starts from a learned potential's guess (PET-MAD or PET-OMat) where that lies near the starting structure, and from the starting structure too where the guess goes far. A few collinear magnetic orders are tried wherever a moment survives, and the relaxation keeps the starting symmetry unless such an order lowers it. All this is at 0 K, for perfectly ordered crystals, without zero-point energy, spin–orbit coupling or a Hubbard U."}, "structure": {"cell": {"a": 2.993}, "sites": [["Rh", "1a", 0, 0, 0], ["Ga", "1b", 0.5, 0.5, 0.5]], "relaxed_in": "r²SCAN+rVV10", "starting_structure": "a measured one from the Crystallography Open Database", "before_relaxation": {"space_group": "Pm-3m", "cell": {"a": 3.003}, "sites": [["Rh", "1a", 0, 0, 0], ["Ga", "1b", 0.5, 0.5, 0.5]]}}, "values": {"volume_Å3_per_atom": 13.41, "density_g_per_cm3": 10.69, "formation_energy_eV_per_atom": -0.742, "cohesive_energy_eV_per_atom": 5.17, "band_gap_eV": 0.0, "magnetic_order": "none"}, "measured": ["Measured at an unlisted temperature: a = 3.003 Å (Schulz et al., Journal of Phase Equilibria, 1991; COD 1540930). The relaxed volume is 1.0% smaller."], "notes_on_the_results": {"notes": ["Relaxed RhGa: space group Pm-3m, 2 atoms in the primitive cell, 13.41 Å³ per atom, 10.69 g/cm³", "Neighbours: Rh has 8 Ga at 2.59 Å and 6 Rh at 2.99 Å. Ga has 8 Rh at 2.59 Å and 6 Ga at 2.99 Å.", "Formation energy: −0.742 eV per atom, from fcc Rh (space group Fm-3m) and α-Ga (space group Cmce).", "Magnetism: no moments. No lower state came from starting with parallel spins.", "Band gap (r²SCAN+rVV10): none, so it is a metal. Its electrons could fill whole bands, but these overlap the next by at least 1.48 eV. The density of states at the Fermi level, averaged over about 0.1 eV, is 0.29 per eV per atom."]}, "run_times": {"this_calculation": ["r²SCAN+rVV10 single point, 4 runs (2 atoms): from 4 s (500 k-points, spin-polarised) to 5 s (2,048 k-points, spin-polarised, light settings) on 4 vCPUs, summing to 18 s.", "r²SCAN+rVV10 relaxation, 2 runs (2 atoms): 6 s (3,456 k-points, 5 steps) and 9 s (8,788 k-points, 4 steps) on 4 vCPUs (AMD EPYC).", "r²SCAN+rVV10 single point with band energies (2 atoms, 1,458 k-points, bands at 288 k-points): 6 s on 4 vCPUs (Intel Xeon).", "Together these used 2.6 vCPU-minutes."]}}